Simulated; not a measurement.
{"material": "F-43m NiMnSb(111) on P6₃/mmc Ti₃AlC₂(0001)", "family": "joints between two conductors", "design": {"substrate": "Ti3AlC2", "film": "NiMnSb", "fit": 1}, "method": "One abrupt interface between two stoichiometric slabs in vacuum, at 0 K, with the film strained to the substrate. Indices are on the axes of each space group's standard setting. Each crystal was relaxed beforehand in r²SCAN+rVV10 in VASP. The learned potential PET-MAD ranked its faces and endings, and with D3 chose the arrangement, and but for magnetic metals and some other magnets set the film's thinning and inner displacements and each slab's far face, which DFT holds as they are. r²SCAN+rVV10 in our DFT code (PAW, 480 eV, dipole correction) relaxed up to 6 Å on each side of the interface, and the same atoms of each slab alone, for up to three pairs of endings. The values are those of the pair with the highest work of separation less the cost of its two cuts, which is the potential's less what the bare slabs gain in DFT.", "check_against_measurements": {"summary": "The works were compared with published values for 30 pairs. The 6 pairs of solid elements, whose values rest on estimated surface energies, were 0.27 J/m² off (root mean square), but the 24 of a metal on a carbide, nitride or boride, mostly measured as liquid drops and then raised by 28% (the median by which the solid metals' calculated surface energies exceed their liquids' measured surface tensions), were 1.3 J/m² too high on average, and their differences hardly beat predicting none (1.15 against 1.26 J/m²). The work functions of 41 faces, nearly all of elements, were 0.31 eV off, and 0.11 eV too low on average. Works between other compounds, and the distance, are unchecked. About a fifth of the library was added after this comparison: most of its magnets, ordered alloys and semimetals, every crystal of over 24 atoms, and those with Pr, Nd or a noble gas.", "properties": {"work of separation": {"bar": "missed, with an error in a change of 1.18 J/m², against a bar of 0.45 and 1.44 for predicting no change", "least_change_taken_as_resolved": "1.45 J/m²"}, "contact potential": {"bar": "missed, with an error in a change of 0.41 eV, against a bar of 0.30 and 0.82 for predicting no change", "least_change_taken_as_resolved": "0.45 eV"}}}, "warnings": ["r²SCAN often makes a magnetic metal's moments too large, as it may NiMnSb's.", "Nothing tests how far the two crystals would react in time, or whether this interface could be grown. Other faces, endings or oxygen contents can give very different values."], "substrate": {"formula": "Ti3AlC2", "space_group": "P6_3/mmc", "lattice_lengths_A": [3.067, 3.067, 18.604], "face": "(0001)", "cells_in_the_ending": 1, "outer_planes_before_relaxing": "Al, Ti at 2.3 Å", "on_the_relaxed_bare_face": "each element's outermost atom lies at a depth of 0.0 Å for Al, 2.2 Å for Ti and 3.3 Å for C", "bare_work_function_eV": 4.38}, "film": {"formula": "NiMnSb", "space_group": "F-43m", "lattice_lengths_A": [5.867, 5.867, 5.867], "face": "(111)", "cells_in_the_ending": 1, "outer_planes_before_relaxing": "Mn, Ni at 0.8 Å, Sb at 1.7 Å", "on_the_relaxed_bare_face": "each element's outermost atom lies at a depth of 0.0 Å for Mn, 0.8 Å for Ni and 1.7 Å for Sb", "note": "The lattice lengths are the unstrained crystal's, and the bare levels the strained film's.", "bare_work_function_eV": 4.1}, "fit": "4 cells of NiMnSb(111) on 7 of Ti₃AlC₂(0001), with [10-1] along [5-4-10], in 57.0 Å² and 132 atoms; the film is strained by −2.2% and −2.2% in the plane and +2.4% along its normal", "values": {"work_of_separation_J_per_m2": 3.42, "shortest_distance_across_A": 2.5, "contact_potential_eV": -0.28}, "standard_errors": {"work_of_separation_J_per_m2": 0.05, "contact_potential_eV": 0.21, "shortest_distance_across_A": 0.03}, "definitions": {"work_of_separation_J_per_m2": "The energy to part the interface into two relaxed slabs, with the film still strained.", "shortest_distance_across_A": "The shortest distance between an atom of the substrate and one of the film.", "contact_potential_eV": "The film's work function less the substrate's, on the bare faces that join.", "standard_errors": "Rough allowances for tied endings, a field in a slab, charge in r²SCAN's bands or a semimetal's gap on the k-mesh. They aren't statistical, and leave out the method's own error."}, "search": ["the learned potential PET-MAD, with D3's dispersion, relaxed 32 placings of 2 pairs of endings, and has a work of separation of 3.59 J/m² for this one", "Ti₃AlC₂ ends, before relaxing and in one cell of its face, in Al, Ti at 2.3 Å", "NiMnSb ends, before relaxing and in one cell of its face, in Mn, Ni at 0.8 Å, Sb at 1.7 Å", "the potential has no spin, and was given Ti in place of Mn", "in the search, magnetic NiMnSb kept its bulk's structure throughout"], "other_endings": ["in the same DFT with Ti₃AlC₂ ending in Ti, C at 1.1 Å, Ti at 2.4 Å, which ranks 0.08 J/m² behind: contact potential −0.71 eV and work of separation 3.33 J/m², with a bare work function of 4.81 eV for Ti₃AlC₂ and Mn–Ti nearest across (its joined cell's furthest atom, of Mn, moved 0.42 Å)", "another pair of endings ties with the first, in this ranking or in the potential's alone, so its values could have come first"], "bonding": "shortest distance across 2.50 Å (Ni–Al, the film's atom first); contacts within 1.17 times their covalent radii and 0.7 Å of both atoms' shortest: Ni–Al 10.5 per nm² at 2.50–2.56 Å, Mn–Al 31.6 per nm² at 2.67–2.91 Å", "magnetism": ["bulk NiMnSb is ferromagnetic, with 3.9 µB on Mn and 4.0 µB for each formula unit, which came lowest from 9 collinear starts in VASP's r²SCAN before it was relaxed, by 77 meV for each magnetic atom; longer and non-collinear orders weren't tried, and the real crystal's may differ", "in our DFT code's spheres, which differ from VASP's, its magnetic atoms nearest the interface have 3.6 to 3.7 µB on Mn, against 4.0 µB on Mn at the bare face; inside the slab they have 3.8 µB on Mn", "with spins started as in the bulk, the joined cell has 55.5 µB, and its parts 63.7"], "moments_of_the_structures_atoms_bohr_magnetons": [-0.47, 0.06, -0.03, -0.0, 0.05, -0.0, -0.01, 0.0, 0.01, -0.01, 0.06, -0.04, -0.47, 0.06, -0.03, -0.0, 0.05, -0.0, -0.01, 0.0, 0.01, -0.0, 0.06, -0.04, -0.47, 0.06, -0.03, -0.0, 0.05, -0.0, -0.01, 0.0, 0.01, -0.0, -0.01, -0.04, -0.47, 0.06, -0.03, -0.0, 0.05, -0.0, -0.01, -0.0, 0.0, -0.0, 0.02, -0.02, -0.47, 0.06, -0.03, -0.0, 0.05, -0.0, -0.01, 0.0, 0.0, -0.0, -0.0, -0.1, -0.47, 0.06, -0.03, -0.0, 0.05, -0.0, -0.01, 0.0, 0.0, -0.0, 0.06, -0.02, -0.47, 0.06, -0.03, -0.0, 0.05, -0.0, -0.01, 0.0, 0.0, -0.0, -0.0, -0.02, -0.1, 0.11, 3.75, -0.06, 0.26, 3.82, -0.05, 0.25, 3.82, -0.05, 0.38, 3.59, -0.1, 0.12, 3.75, -0.05, 0.24, 3.82, -0.04, 0.25, 3.8, -0.05, 0.3, 3.69, -0.09, 0.12, 3.75, -0.05, 0.24, 3.81, -0.05, 0.23, 3.8, -0.04, 0.3, 3.59, -0.1, 0.12, 3.75, -0.05, 0.24, 3.82, -0.05, 0.24, 3.8, -0.05, 0.3, 3.59], "structure": {"cell_A": [[-1.533, 7.968, 0.0], [-6.134, -5.312, 0.0], [0.0, 0.0, 43.2]], "symbols": "Ti C Ti C Ti Al Ti C Ti C Ti Al Ti C Ti C Ti Al Ti C Ti C Ti Al Ti C Ti C Ti Al Ti C Ti C Ti Al Ti C Ti C Ti Al Ti C Ti C Ti Al Ti C Ti C Ti Al Ti C Ti C Ti Al Ti C Ti C Ti Al Ti C Ti C Ti Al Ti C Ti C Ti Al Ti C Ti C Ti Al Sb Ni Mn Sb Ni Mn Sb Ni Mn Sb Ni Mn Sb Ni Mn Sb Ni Mn Sb Ni Mn Sb Ni Mn Sb Ni Mn Sb Ni Mn Sb Ni Mn Sb Ni Mn Sb Ni Mn Sb Ni Mn Sb Ni Mn Sb Ni Mn", "substrate_atoms": 84, "positions_from_the_learned_potential_A": [[-3.07, -1.77, 6.54], [-4.6, -0.89, 7.58], [-4.6, -2.65, 8.9], [-3.07, -1.77, 10.18], [-4.6, -0.89, 11.25], [-4.6, -2.66, 13.53], [-4.6, -0.89, 15.81], [-3.07, -1.77, 16.89], [-4.61, -2.68, 18.17], [-4.6, -0.88, 19.43], [-3.1, -1.78, 20.48], [-5.25, -2.91, 22.85], [-4.6, 0.89, 6.54], [-6.13, 1.77, 7.58], [-6.14, 0.0, 8.9], [-4.6, 0.89, 10.18], [-6.13, 1.77, 11.25], [-6.13, 0.0, 13.53], [-6.13, 1.77, 15.81], [-4.6, 0.89, 16.89], [-6.15, 0.02, 18.17], [-6.15, 1.76, 19.51], [-4.57, 0.87, 20.48], [-6.02, 0.66, 22.85], [-1.53, 0.89, 6.54], [-3.07, 1.77, 7.58], [-3.07, 0.0, 8.9], [-1.53, 0.89, 10.18], [-3.07, 1.77, 11.25], [-3.07, 0.0, 13.53], [-3.07, 1.77, 15.81], [-1.53, 0.89, 16.89], [-3.04, 0.01, 18.17], [-3.05, 1.76, 19.43], [-1.53, 0.95, 20.65], [-2.53, -0.44, 22.85], [-3.07, 3.54, 6.54], [-4.6, 4.43, 7.58], [-4.6, 2.66, 8.9], [-3.07, 3.54, 10.18], [-4.6, 4.43, 11.25], [-4.6, 2.66, 13.53], [-4.6, 4.43, 15.81], [-3.07, 3.54, 16.89], [-4.62, 2.66, 18.17], [-4.62, 4.42, 19.42], [-3.07, 3.54, 20.43], [-3.59, 2.05, 22.73], [-6.14, 3.54, 6.54], [-6.13, -3.54, 7.58], [-0.0, 0.0, 8.9], [-6.13, 3.54, 10.18], [-6.13, -3.54, 11.25], [0.0, 0.0, 13.53], [-6.13, -3.54, 15.81], [-6.13, 3.54, 16.89], [-0.0, 0.0, 18.24], [-6.11, -3.55, 19.51], [-6.08, 3.51, 20.64], [-7.66, 2.65, 22.81], [-6.14, -1.77, 6.54], [-1.53, 4.43, 7.58], [-1.54, 2.66, 8.9], [-6.13, -1.77, 10.18], [-1.53, 4.43, 11.25], [-1.53, 2.66, 13.53], [-1.53, 4.43, 15.81], [-6.13, -1.77, 16.89], [-1.52, 2.64, 18.17], [-1.53, 4.44, 19.43], [-6.13, -1.73, 20.48], [-1.52, 3.82, 22.73], [-1.53, 6.2, 6.54], [-1.53, -0.89, 7.58], [-3.07, 5.31, 8.9], [-1.53, 6.2, 10.18], [-1.53, -0.89, 11.25], [-3.07, 5.31, 13.53], [-1.53, -0.89, 15.81], [-1.53, 6.2, 16.89], [-3.06, 5.33, 18.17], [-1.54, -0.86, 19.51], [-1.59, 6.16, 20.65], [-4.1, 4.73, 22.73], [-4.6, 5.3, 36.66], [-3.06, 3.53, 35.79], [-4.6, -0.9, 34.92], [-3.06, 3.53, 33.19], [-4.6, -0.9, 32.32], [-4.6, 5.3, 31.46], [-5.36, 3.09, 29.72], [-4.6, 5.3, 28.85], [-3.06, 3.53, 27.99], [-4.6, 5.3, 26.25], [-3.06, 3.53, 25.38], [-5.36, 3.09, 24.52], [-3.83, 1.32, 36.66], [-2.3, -0.45, 35.79], [-5.36, 3.09, 34.92], [-2.3, -0.45, 33.19], [-5.36, 3.09, 32.32], [-3.83, 1.32, 31.46], [-4.6, -0.9, 29.72], [-3.83, 1.32, 28.85], [-2.3, -0.45, 27.99], [-3.83, 1.32, 26.25], [-2.3, -0.45, 25.38], [-4.6, -0.9, 24.52], [-7.66, 2.65, 36.66], [-6.13, 0.87, 35.79], [-1.53, 1.76, 34.92], [-6.13, 0.87, 33.19], [-1.53, 1.76, 32.32], [-7.66, 2.65, 31.46], [-2.3, 5.74, 29.72], [-7.66, 2.65, 28.85], [-6.13, 0.87, 27.99], [-7.66, 2.65, 26.25], [-6.13, 0.87, 25.38], [-2.3, 5.74, 24.52], [-6.9, -1.34, 36.66], [-5.36, -3.11, 35.79], [-2.3, 5.74, 34.92], [-5.36, -3.11, 33.19], [-2.3, 5.74, 32.32], [-6.9, -1.34, 31.46], [-1.53, 1.76, 29.72], [-6.9, -1.34, 28.85], [-5.36, -3.11, 27.99], [-6.9, -1.34, 26.25], [-5.36, -3.11, 25.38], [-1.53, 1.76, 24.52]], "relaxed_positions_A": [[-3.07, -1.77, 6.54], [-4.6, -0.89, 7.58], [-4.6, -2.65, 8.9], [-3.07, -1.77, 10.18], [-4.6, -0.89, 11.25], [-4.6, -2.66, 13.53], [-4.6, -0.89, 15.81], [-3.07, -1.77, 16.89], [-4.61, -2.66, 18.18], [-4.6, -0.88, 19.47], [-3.09, -1.79, 20.53], [-5.21, -2.82, 22.89], [-4.6, 0.89, 6.54], [-6.13, 1.77, 7.58], [-6.14, 0.0, 8.9], [-4.6, 0.89, 10.18], [-6.13, 1.77, 11.25], [-6.13, 0.0, 13.53], [-6.13, 1.77, 15.81], [-4.6, 0.89, 16.89], [-6.13, 0.01, 18.18], [-6.14, 1.77, 19.51], [-4.56, 0.88, 20.53], [-5.96, 0.58, 22.88], [-1.53, 0.89, 6.54], [-3.07, 1.77, 7.58], [-3.07, 0.0, 8.9], [-1.53, 0.89, 10.18], [-3.07, 1.77, 11.25], [-3.07, 0.0, 13.53], [-3.07, 1.77, 15.81], [-1.53, 0.89, 16.89], [-3.05, -0.0, 18.18], [-3.05, 1.76, 19.45], [-1.54, 0.91, 20.61], [-2.63, -0.44, 22.88], [-3.07, 3.54, 6.54], [-4.6, 4.43, 7.58], [-4.6, 2.66, 8.9], [-3.07, 3.54, 10.18], [-4.6, 4.43, 11.25], [-4.6, 2.66, 13.53], [-4.6, 4.43, 15.81], [-3.07, 3.54, 16.89], [-4.61, 2.65, 18.17], [-4.61, 4.42, 19.44], [-3.07, 3.54, 20.45], [-3.6, 2.09, 22.8], [-6.14, 3.54, 6.54], [-6.13, -3.54, 7.58], [-0.0, 0.0, 8.9], [-6.13, 3.54, 10.18], [-6.13, -3.54, 11.25], [0.0, 0.0, 13.53], [-6.13, -3.54, 15.81], [-6.13, 3.54, 16.89], [0.0, 0.0, 18.21], [-6.12, -3.54, 19.5], [-6.11, 3.54, 20.6], [-7.66, 2.65, 22.73], [-6.14, -1.77, 6.54], [-1.53, 4.43, 7.58], [-1.54, 2.66, 8.9], [-6.13, -1.77, 10.18], [-1.53, 4.43, 11.25], [-1.53, 2.66, 13.53], [-1.53, 4.43, 15.81], [-6.13, -1.77, 16.89], [-1.52, 2.65, 18.17], [-1.52, 4.44, 19.44], [-6.14, -1.73, 20.53], [-1.55, 3.79, 22.8], [-1.53, 6.2, 6.54], [-1.53, -0.89, 7.58], [-3.07, 5.31, 8.9], [-1.53, 6.2, 10.18], [-1.53, -0.89, 11.25], [-3.07, 5.31, 13.53], [-1.53, -0.89, 15.81], [-1.53, 6.2, 16.89], [-3.07, 5.32, 18.17], [-1.53, -0.88, 19.5], [-1.55, 6.18, 20.6], [-4.07, 4.72, 22.81], [-4.6, 5.31, 36.58], [-3.06, 3.54, 35.71], [-4.6, -0.89, 34.84], [-3.06, 3.54, 33.11], [-4.6, -0.89, 32.24], [-4.6, 5.31, 31.37], [-5.36, 3.09, 29.64], [-4.59, 5.3, 28.76], [-3.06, 3.53, 27.88], [-4.55, 5.23, 26.17], [-3.07, 3.53, 24.84], [-5.58, 3.07, 24.34], [-3.83, 1.32, 36.58], [-2.3, -0.45, 35.71], [-5.36, 3.09, 34.84], [-2.3, -0.45, 33.11], [-5.36, 3.09, 32.24], [-3.83, 1.32, 31.37], [-4.6, -0.89, 29.64], [-3.83, 1.34, 28.75], [-2.31, -0.45, 27.9], [-3.8, 1.39, 26.17], [-2.29, -0.46, 25.36], [-4.6, -0.9, 24.67], [-7.66, 2.65, 36.58], [-6.13, 0.88, 35.71], [-1.53, 1.77, 34.84], [-6.13, 0.88, 33.11], [-1.53, 1.77, 32.24], [-7.66, 2.65, 31.37], [-2.3, 5.75, 29.64], [-7.66, 2.65, 28.8], [-6.12, 0.87, 27.9], [-7.66, 2.64, 26.28], [-6.13, 0.88, 25.36], [-2.21, 5.94, 24.34], [-6.9, -1.33, 36.58], [-5.36, -3.1, 35.71], [-2.3, 5.75, 34.84], [-5.36, -3.1, 33.11], [-2.3, 5.75, 32.24], [-6.9, -1.33, 31.37], [-1.53, 1.77, 29.64], [-6.91, -1.33, 28.75], [-5.36, -3.09, 27.91], [-6.98, -1.35, 26.17], [-5.37, -3.11, 25.37], [-1.41, 1.58, 24.34]], "largest_force_eV_per_A": 0.053}, "run_times": ["structure search with the learned potential PET-MAD and D3 (132 atoms): 196 s on 16 vCPUs (AMD EPYC).", "r²SCAN+rVV10 relaxation of a slab in our DFT code, 5 runs (48 to 132 atoms): 59 to 1,647 s each on 16 vCPUs (AMD EPYC, Intel Xeon).", "r²SCAN+rVV10 single point of a slab in our DFT code, 2 runs (132 atoms): 717 to 1,201 s each on 60 vCPUs (Intel Xeon).", "r²SCAN+rVV10 single point of a slab in our DFT code, 3 runs (48 to 84 atoms): 135 to 185 s each on 16 vCPUs (AMD EPYC)."]}